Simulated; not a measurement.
{"material": "amorphous SiO₂/largely crystalline HfO₂ with an oxide layer of 50% Ga and 50% Sn", "family": "dipole layers between amorphous silica and largely crystalline hafnia", "design": {"dopant": "Sn", "codopant": "Ga", "share": 50}, "added_cations_1e14_per_cm2": {"Ga": 3.63, "Sn": 3.63}, "method": "Learned potentials made this structure. NEP89 quenched the two films, and PET-MAD relaxed them, and then, with every mass set to 25 u, melted the middle of the stack at 5000 K, held it at 3200 K for 4.5 ps, cooled it to 1400 K in 9 ps and then to 100 K, and relaxed it. r²SCAN at 500 eV (PAW, Γ point, dipole correction) then relaxed it for up to 12 steps, towards 0.12 eV/Å. Atoms tagged 0 stayed where the potentials put them, and those tagged 2 moved as one body. The undoped stacks' and crystalline oxides' values were calculated beforehand in the DFT code, with the same PAW files. A threshold shift is the vacuum step of a blank, which is the same stack with a layer of HfO₂, less this stack's.", "check_against_measurements": "This method missed its check: for six elements, differences between mean shifts were 0.32 V off, where 0.25 was allowed and predicting no change gives 0.44. That supports a large change's direction, and not its size. The other quantities are unchecked. No measured shift was compared for Ga. No measured shift was compared for Sn.", "limits": "There is no silicon channel, gate metal or fixed charge, and the layer was put at the interface by hand. The potentials have no explicit long-range electrostatics. PET-MAD's energies favour large dipoles more than r²SCAN's do, so it probably exaggerates differences between layers. The slab's free faces can set its gap. The melt's height is fixed by an assumed volume for each oxide, which the added thickness mostly repeats.", "note": "This is one small glass. Its step scatters from glass to glass by 0.6 to 1.2 V, depending on the layer, so only the mean of many is a prediction. A state's shares are as the DFT code divides it among the atoms, and another division would give other shares.", "zero_of_the_shifts": "The blank only adds HfO₂ to HfO₂, which should shift nothing, yet its vacuum step lies 0.26 ± 0.05 V from that of the stack with no layer, for an unknown cause. So the zero of these shifts is unsure by about that much, and those from the blank were mostly more negative than the measured ones.", "threshold_shift_of_all_cells_V": {"mean": 0.035, "standard_error": 0.071, "cells": 122, "mean_from_the_stack_with_no_layer": 0.296}, "r2SCAN": {"vacuum_step_hafnia_less_silica_eV": -1.893, "slab_gap_eV": 2.415, "highest_filled_state_shares": {"O": 0.96, "Si": 0.0, "Hf": 0.02, "Sn": 0.01, "Ga": 0.0}, "lowest_empty_state_shares": {"O": 0.55, "Si": 0.03, "Hf": 0.04, "Sn": 0.36, "Ga": 0.02}, "threshold_shift_V": 0.203, "largest_force_left_eV_per_angstrom": 2.377, "dopants": {"Ga": {"effective_coordination_number": 3.81, "oxygen_bond_angstrom": 1.841, "share_of_its_oxygens_on_Si": 0.53, "share_of_its_oxygens_on_Hf": 0.53}, "Sn": {"effective_coordination_number": 4.42, "oxygen_bond_angstrom": 2.008, "share_of_its_oxygens_on_Si": 0.44, "share_of_its_oxygens_on_Hf": 0.56}}, "Si_O_Si_bridges": 41, "oxygens_on_one_Si": 14, "O_O_bonds": 0}, "structure_from_the_learned_potentials": {"cell_angstrom": [10.5, 10.5, 29.0], "elements": "O O O O O O O O O Si O O Si Si O Si Si Si O O O O O O O Si O O O O O Si O O O O O O O O O O Si Si Si O Si O O O Si O O O Si Si O O Si Si Si O Si O Si Si O O Si O Si Si O Hf O O O O O O O Hf Hf O O O Hf Hf O Hf O O O Hf Hf O Hf O O O Hf O O O O O O Hf O O O O Hf O O Hf O Hf Hf O O O O Hf O Hf O O O O O Hf O Hf Hf O Hf Hf O Hf O Hf O O Sn O O O O Sn O O O O O O O O O O Ga Ga Ga Sn Ga Sn", "tags": "1001000100101011101011011101100011011110001100100000001011101111101100002221211212211121211222111111121212112122211111221221121112222212212221221111111111111111111111", "positions_angstrom": [[0.847, 4.25, 11.695], [7.977, 2.748, 6.907], [0.426, 9.484, 7.49], [3.495, 3.123, 12.849], [2.584, 2.646, 5.78], [4.185, 0.449, 6.241], [9.515, 9.741, 5.303], [1.764, 5.896, 9.98], [2.039, 4.202, 7.806], [7.746, 1.691, 8.103], [3.547, 8.858, 10.334], [6.371, 1.012, 7.646], [2.799, 1.305, 9.464], [0.568, 9.525, 5.863], [7.363, 5.82, 12.759], [5.356, 5.249, 9.729], [1.302, 5.764, 11.51], [9.56, 9.828, 8.277], [6.016, 9.632, 10.622], [1.297, 8.131, 5.366], [8.443, 6.026, 10.253], [3.049, 2.721, 10.203], [8.597, 4.931, 5.666], [1.608, 8.916, 12.183], [7.634, 2.215, 9.623], [0.142, 3.033, 12.452], [0.085, 3.268, 6.278], [2.628, 1.968, 17.704], [7.69, 8.092, 11.756], [8.351, 9.051, 7.522], [9.152, 0.88, 8.107], [5.559, 10.349, 6.899], [9.705, 2.373, 11.32], [7.475, 3.924, 15.128], [2.138, 6.81, 7.542], [1.934, 0.397, 10.512], [9.696, 9.416, 9.814], [4.938, 4.265, 10.919], [0.985, 1.949, 13.221], [9.245, 4.48, 8.25], [2.243, 1.184, 7.932], [7.773, 6.522, 7.617], [10.358, 4.242, 15.181], [1.978, 6.26, 14.259], [9.147, 3.828, 6.742], [1.614, 5.299, 5.483], [8.123, 2.072, 11.154], [8.038, 7.598, 5.28], [1.598, 0.23, 5.53], [6.657, 4.666, 8.877], [1.607, 3.85, 6.288], [4.051, 5.562, 8.8], [10.165, 6.702, 6.646], [6.602, 9.758, 5.759], [4.189, 2.933, 11.419], [1.216, 6.734, 6.206], [3.706, 10.362, 12.562], [4.295, 7.49, 18.14], [4.784, 9.668, 9.625], [2.69, 1.112, 6.363], [7.347, 6.611, 11.358], [9.701, 3.891, 13.652], [0.411, 8.107, 12.849], [4.268, 0.68, 9.385], [2.702, 9.761, 11.407], [8.066, 5.465, 8.797], [5.934, 6.557, 10.512], [7.349, 3.046, 12.124], [8.619, 6.443, 6.244], [5.19, 9.317, 8.131], [2.451, 5.576, 8.554], [8.099, 9.102, 5.91], [5.551, 3.922, 21.902], [4.081, 7.423, 23.29], [2.785, 2.176, 23.665], [1.62, 7.257, 17.847], [5.228, 9.172, 23.715], [6.718, 5.387, 20.088], [9.56, 5.312, 16.17], [8.08, 3.924, 21.712], [1.496, 5.752, 20.026], [6.667, 5.672, 22.193], [1.416, 2.175, 22.19], [9.278, 9.518, 19.318], [5.648, 1.908, 16.366], [9.687, 9.184, 12.995], [1.418, 9.174, 22.188], [6.361, 8.418, 16.71], [10.479, 2.172, 23.716], [2.544, 0.458, 19.315], [9.203, 5.807, 19.798], [2.786, 9.177, 23.662], [2.784, 5.678, 23.664], [4.081, 0.422, 23.292], [8.121, 3.863, 19.551], [10.03, 3.751, 18.895], [2.814, 7.308, 19.569], [0.555, 0.603, 18.509], [4.594, 3.74, 18.431], [2.285, 9.673, 17.445], [7.701, 0.324, 19.291], [2.831, 7.424, 21.705], [1.876, 9.099, 20.037], [5.226, 5.672, 23.715], [6.643, 9.814, 13.908], [8.035, 5.675, 23.669], [7.057, 2.177, 20.094], [2.87, 4.0, 19.462], [0.301, 3.925, 21.903], [6.873, 9.183, 20.159], [0.302, 7.425, 21.902], [10.479, 9.174, 23.715], [9.332, 7.424, 23.295], [4.47, 0.727, 19.053], [10.484, 2.856, 15.971], [5.588, 5.658, 18.441], [1.685, 4.35, 17.889], [0.236, 9.203, 17.756], [4.08, 3.922, 23.293], [8.081, 0.424, 21.711], [9.645, 7.456, 17.998], [8.037, 2.176, 23.67], [8.082, 7.423, 21.711], [0.601, 2.443, 17.812], [4.02, 5.688, 19.832], [6.668, 2.174, 22.195], [7.847, 8.032, 15.494], [4.726, 9.06, 15.843], [10.111, 9.648, 16.01], [2.83, 0.424, 21.706], [5.553, 0.424, 21.903], [9.333, 0.422, 23.294], [0.302, 0.424, 21.899], [1.416, 5.676, 22.189], [8.346, 7.688, 19.617], [5.227, 2.173, 23.72], [6.669, 9.174, 22.192], [7.551, 2.179, 16.33], [5.555, 7.423, 21.902], [9.331, 3.923, 23.297], [8.036, 9.176, 23.668], [0.136, 5.711, 18.373], [2.828, 3.924, 21.708], [10.478, 5.674, 23.718], [2.826, 1.66, 14.088], [7.272, 4.344, 17.763], [7.898, 0.544, 11.703], [0.11, 6.848, 11.854], [1.286, 4.891, 14.8], [5.816, 0.073, 12.356], [5.285, 1.762, 11.539], [8.579, 1.884, 18.038], [0.855, 7.479, 14.278], [7.09, 10.152, 17.503], [6.904, 7.313, 18.377], [2.408, 6.074, 12.691], [1.817, 2.287, 20.074], [8.353, 1.136, 14.937], [3.142, 6.692, 15.252], [6.016, 6.223, 16.396], [7.639, 5.432, 16.222], [4.5, 1.986, 17.706], [7.75, 4.208, 13.359], [8.563, 9.699, 14.7], [8.69, 9.446, 11.275], [3.183, 8.156, 16.559]]}, "structure_after_r2SCAN": {"cell_angstrom": [10.5, 10.5, 29.0], "elements": "O O O O O O O O O Si O O Si Si O Si Si Si O O O O O O O Si O O O O O Si O O O O O O O O O O Si Si Si O Si O O O Si O O O Si Si O O Si Si Si O Si O Si Si O O Si O Si Si O Hf O O O O O O O Hf Hf O O O Hf Hf O Hf O O O Hf Hf O Hf O O O Hf O O O O O O Hf O O O O Hf O O Hf O Hf Hf O O O O Hf O Hf O O O O O Hf O Hf Hf O Hf Hf O Hf O Hf O O Sn O O O O Sn O O O O O O O O O O Ga Ga Ga Sn Ga Sn", "tags": "1001000100101011101011011101100011011110001100100000001011101111101100002221211212211121211222111111121212112122211111221221121112222212212221221111111111111111111111", "positions_angstrom": [[0.836, 4.182, 11.601], [7.977, 2.748, 6.907], [0.426, 9.484, 7.49], [3.454, 3.305, 12.95], [2.584, 2.646, 5.78], [4.185, 0.449, 6.241], [9.515, 9.741, 5.303], [1.725, 5.888, 9.951], [2.039, 4.202, 7.806], [7.746, 1.691, 8.103], [3.474, 9.096, 10.485], [6.371, 1.012, 7.646], [2.767, 1.405, 9.458], [0.568, 9.525, 5.863], [7.266, 5.923, 12.713], [5.354, 5.265, 9.718], [1.253, 5.721, 11.466], [9.56, 9.828, 8.277], [5.917, 9.718, 10.604], [1.297, 8.131, 5.366], [8.414, 6.081, 10.243], [3.032, 2.802, 10.239], [8.597, 4.931, 5.666], [1.527, 8.954, 12.078], [7.661, 2.171, 9.615], [0.127, 3.032, 12.456], [0.085, 3.268, 6.278], [2.234, 2.138, 16.219], [7.584, 8.18, 11.7], [8.351, 9.051, 7.522], [9.152, 0.88, 8.107], [5.559, 10.349, 6.899], [9.715, 2.186, 11.432], [7.168, 3.976, 14.866], [2.138, 6.81, 7.542], [1.81, 0.57, 10.48], [9.718, 9.413, 9.806], [4.898, 4.355, 10.972], [1.047, 2.044, 13.335], [9.245, 4.48, 8.25], [2.243, 1.184, 7.932], [7.773, 6.522, 7.617], [10.098, 4.428, 14.904], [1.942, 6.246, 14.159], [9.147, 3.828, 6.742], [1.614, 5.299, 5.483], [8.132, 2.037, 11.139], [8.038, 7.598, 5.28], [1.598, 0.23, 5.53], [6.657, 4.666, 8.877], [1.607, 3.85, 6.288], [4.051, 5.562, 8.8], [10.165, 6.702, 6.646], [6.602, 9.758, 5.759], [4.118, 3.049, 11.484], [1.216, 6.734, 6.206], [3.343, 10.786, 12.752], [3.912, 7.925, 17.599], [4.699, 9.754, 9.601], [2.69, 1.112, 6.363], [7.291, 6.692, 11.305], [9.562, 4.034, 13.369], [0.379, 8.122, 12.767], [4.246, 0.787, 9.351], [2.537, 10.009, 11.481], [8.066, 5.465, 8.797], [5.901, 6.614, 10.439], [7.311, 3.122, 11.876], [8.619, 6.443, 6.244], [5.19, 9.317, 8.131], [2.451, 5.576, 8.554], [8.099, 9.102, 5.91], [5.09, 4.358, 21.309], [3.621, 7.859, 22.696], [2.325, 2.612, 23.072], [1.223, 7.6, 17.324], [4.767, 9.608, 23.122], [6.316, 6.024, 19.504], [9.261, 5.551, 15.751], [7.62, 4.36, 21.119], [1.121, 6.154, 19.445], [6.207, 6.108, 21.6], [0.956, 2.612, 21.597], [8.793, 9.898, 18.784], [4.883, 1.955, 15.328], [9.652, 9.185, 12.87], [0.957, 9.61, 21.594], [5.951, 8.672, 15.799], [10.018, 2.608, 23.123], [2.249, 0.765, 18.717], [8.801, 6.159, 19.288], [2.326, 9.613, 23.069], [2.324, 6.115, 23.07], [3.62, 0.858, 22.699], [7.664, 4.349, 19.031], [9.52, 4.027, 18.312], [2.457, 7.732, 19.017], [0.276, 0.977, 18.084], [4.099, 4.224, 17.665], [2.037, 9.932, 17.098], [7.225, 0.686, 18.736], [2.37, 7.86, 21.112], [1.383, 9.486, 19.488], [4.765, 6.108, 23.122], [6.482, 9.78, 13.813], [7.575, 6.111, 23.076], [6.664, 2.586, 19.482], [2.518, 4.525, 18.932], [-0.16, 4.361, 21.31], [6.346, 9.602, 19.543], [-0.159, 7.861, 21.309], [10.019, 9.61, 23.122], [8.871, 7.86, 22.702], [4.063, 1.368, 18.298], [10.087, 3.0, 15.538], [5.187, 6.18, 17.799], [1.266, 4.631, 17.385], [-0.05, 9.475, 17.542], [3.619, 4.358, 22.7], [7.621, 0.86, 21.117], [9.274, 7.813, 17.574], [7.577, 2.612, 23.077], [7.622, 7.859, 21.118], [0.248, 2.773, 17.335], [3.677, 6.14, 19.282], [6.208, 2.61, 21.602], [7.718, 8.089, 15.15], [4.119, 9.357, 15.113], [10.056, 9.954, 15.724], [2.37, 0.861, 21.113], [5.092, 0.86, 21.31], [8.873, 0.859, 22.7], [-0.158, 0.86, 21.306], [0.956, 6.112, 21.596], [7.828, 8.023, 19.03], [4.767, 2.609, 23.126], [6.208, 9.61, 21.599], [7.014, 1.981, 15.693], [5.094, 7.859, 21.309], [8.87, 4.36, 22.703], [7.576, 9.613, 23.075], [-0.306, 6.021, 17.848], [2.368, 4.36, 21.115], [10.018, 6.11, 23.124], [2.835, 1.962, 14.286], [6.798, 4.936, 17.29], [7.763, 0.528, 11.693], [0.067, 6.804, 11.856], [1.085, 4.95, 14.57], [5.685, 0.133, 12.302], [5.19, 1.87, 11.648], [8.028, 2.061, 17.306], [0.924, 7.596, 14.213], [6.593, 10.547, 16.694], [6.472, 7.82, 17.659], [2.386, 6.066, 12.598], [1.633, 2.69, 19.202], [8.118, 1.169, 14.384], [3.033, 6.624, 15.227], [5.645, 6.586, 15.678], [7.274, 5.737, 15.641], [3.967, 2.538, 16.896], [7.622, 4.245, 13.153], [8.548, 9.742, 14.51], [8.621, 9.472, 11.18], [2.719, 8.403, 16.041]]}, "run_times": ["melt and quench of 2 cells with the learned potential PET-MAD, 64 runs (166 atoms): 2,485 to 5,979 s each on 4 vCPUs (AMD EPYC, Intel Xeon).", "r²SCAN relaxation, 128 runs (166 atoms): 150 to 1,558 s each on 16 vCPUs (AMD EPYC, Intel Xeon).", "HSE06 single point, 4 runs (166 atoms): 434 to 637 s each on 16 vCPUs (AMD EPYC)."]}